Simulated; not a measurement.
{"formula": "Bi2ZnB2O7", "space_group": "Pba2", "property": "the elastic constants, and the bulk, shear and Young's moduli", "method": {"name": "small strains, starting from the crystal as relaxed in MS2", "program": "VASP 6.6.1", "run_in": "MS2", "as_run": ["VASP strained the relaxed crystal, in MS2."], "in_general": "The cell is strained slightly along each independent direction, its atoms are relaxed, and the elastic constants are read from the stresses, in the ground state's own method and magnetic order. The moduli are Hill's means for a dense polycrystal at 0 K. They say how a perfect crystal gives at first, and nothing of when it yields or breaks. Our DFT code, VASP or ABINIT gives the forces and stresses, and our own scripts fit the constants to them. Outside our DFT code they also relax the atoms, and they correct VASP's stress for its cutoff."}, "notes": ["VASP strained the relaxed crystal, in MS2."], "structure": {"cell": {"a": 10.796, "b": 10.962, "c": 4.893}, "sites": [["Bi", "4c", 0.0142, 0.1865, 0], ["Bi", "4c", 0.179, 0.5303, -0.003], ["Zn", "4c", 0.2415, 0.2582, 0.5097], ["B", "4c", 0.0141, 0.6274, 0.4534], ["B", "4c", 0.1157, 0.979, 0.4983], ["O", "2a", 0, 0, 0.6239], ["O", "2b", 0, 0.5, 0.3597], ["O", "4c", 0.0199, 0.64, 0.7499], ["O", "4c", 0.0877, 0.2988, 0.3293], ["O", "4c", 0.1291, 0.6734, 0.3111], ["O", "4c", 0.1346, 0.0207, 0.2418], ["O", "4c", 0.1972, 0.9143, 0.6496], ["O", "4c", 0.1998, 0.1731, 0.8418]], "relaxed_in": "MS2", "starting_structure": "a measured one from the Crystallography Open Database"}, "values": {"bulk_modulus_in_GPa": 105, "shear_modulus_in_GPa": 48, "Young's_modulus_in_GPa": 124}, "notes_on_the_results": {"notes": ["Elastic constants in GPa (atoms relaxed under strains of about 1%, x along a and y in the plane of a and b): C₁₁ = 177, C₁₂ = 69.8, C₁₃ = 73.1, C₂₂ = 135, C₂₃ = 90.9, C₃₃ = 177, C₄₄ = 56.9, C₅₅ = 54.9, C₆₆ = 47.3.", "A polycrystal, by Hill's mean: bulk modulus 105 GPa, shear modulus 47.6 GPa, Young's modulus 124 GPa, Poisson's ratio 0.30."]}, "run_times": {"this_calculation": ["The learned potential PET-OMat, finite-difference Hessian to precondition DFT's relaxation, 7 runs (48 atoms): 14 to 33 s each on 4 vCPUs, summing to 3.1 min.", "VASP, MS2 relaxation in a fixed cell for the elastic constants, 6 runs (48 atoms, 32 k-points): from 32 min (4 steps) to 1.7 h (12 steps) on 32 vCPUs, summing to 7.4 h.", "VASP, MS2 relaxation in a fixed cell for the elastic constants (48 atoms, 32 k-points, 10 steps): 89 min on 16 vCPUs (AMD EPYC).", "Together these used 262 vCPU-hours."]}}